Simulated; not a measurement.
{"formula": "MgCoMn3O8", "space_group": "C2/m", "property": "magnetic ground state among collinear orders", "method": {"name": "r²SCAN+U (U = 2.3 eV on Co and 1.7 eV on Mn)", "program": "dft", "known_error": "On oxides and halides with a U in our tests, it told rightly whether a magnet has a net moment or is an antiferromagnet in 158 of 184, missed measured ordered moments by 0.3 μB on average, and gave an order to 10 of 11 that really have none. Its competing phases and elements may have used any of our builds. Put on one zero, their energies agreed within 0.13 meV per atom in nine of ten, but about one magnetic run in fifty ended in another state."}, "notes": ["The moments are spins alone, and a site's is that within a sphere whose radius is about 0.4 of its atom's shortest bond.", "A label such as Mn1 counts that element's sites, in the structure's order.", "In our tests on oxides, the gap in r²SCAN with a U missed measured ones by 0.5 eV on average, and was about as often too wide as too narrow."], "caution": "Some of these results are doubtful; see the notes after them.", "structure": {"cell": {"a": 10.119, "b": 5.644, "c": 5.808, "beta": 122.69}, "sites": [["Mg", "2a", 0, 0, 0], ["Co", "2c", 0, 0, 0.5], ["Mn", "2d", 0, 0.5, 0.5], ["Mn", "4f", 0.25, 0.25, 0.5], ["O", "4i", 0.2274, 0, 0.6966], ["O", "4i", 0.2415, 0, 0.2753], ["O", "8j", 0.0253, 0.2467, 0.2998]], "relaxed_in": "r²SCAN+U (U = 2.3 eV on Co and 1.7 eV on Mn)", "starting_structure": "a calculated one from the Materials Project"}, "values": {"magnetic_order": "ferromagnetic", "kind_of_order_is_decided_in_this_method": false, "net_moment_μB_per_formula_unit": 10.0, "magnetisation_T": 0.83, "site_moments_μB": {"Co": 0.06, "Mn1": 3.39, "Mn2": 2.66, "O1": -0.03, "O2": 0.05, "O3": -0.03}, "list_of_orders": [{"order": "parallel spins", "energy_meV_per_magnetic_atom": 0}, {"order": "spins opposed in none of the Mn2–Mn2 pairs at 2.82 Å, none of the Mn1–Mn2 pairs at 2.90 Å, all at 5.12 Å and all of the Mn2–Mn2 pairs at 5.25 Å", "energy_meV_per_magnetic_atom": 0.0}, {"order": "spins opposed in none of the Mn2–Mn2 pairs at 2.82 Å, half of the Mn1–Mn2 pairs at 2.90 Å, half at 5.12 Å and all of the Mn2–Mn2 pairs at 5.25 Å", "energy_meV_per_magnetic_atom": 6.1}, {"order": "spins opposed in all of the Mn2–Mn2 pairs at 2.82 Å, half of the Mn1–Mn2 pairs at 2.90 Å, half at 5.12 Å and none of the Mn2–Mn2 pairs at 5.25 Å", "energy_meV_per_magnetic_atom": 11.1}]}, "ground_state": {"method": "r²SCAN+U", "program": "dft", "energy_above_hull_meV_per_atom": 80}, "notes_on_the_results": {"notes": ["By their coarse meshes of k-points, the list's energies can be several meV off.", "The magnetic order is undecided, since the lowest states are too close to rank with confidence. One of them has opposed spins and no net moment, and the values are for another.", "This is the lowest state found from 15 collinear starts. The list's distances and energies, per Mn, are from rougher runs with fewer k-points, on the structure relaxed from parallel spins. With the full k-points, and relaxed only where that promised a gain, the best other state lies within 0.1 meV per Mn of it. The gap depends on the order: in r²SCAN+U and on the same k-points, another state, with opposed spins and no net moment, has a gap that is 0.10 eV wider. The list leaves out further states, from +6.1 up.", "The electrons with a U may settle in several states, and this is the lowest that a search found in this cell. A run that starts from free atoms' orbitals, with high parallel spins, ends instead in another insulating state. That lies 88 meV per atom above the lowest state that a search of the orbitals finds, with both on a starting guess that a learned potential had relaxed and DFT hadn't."]}}